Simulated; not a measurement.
{"formula": "NaAg2I3", "space_group": "Cc", "property": "orbital make-up of the electronic states", "method": {"name": "r²SCAN+rVV10, with Löwdin's projections of the states", "program": "our DFT code", "known_error": "In our tests on 61 crystals, our DFT code and VASP agreed within 0.05 eV on a centre and 1 point on a share nine times in ten, but another choice of orbitals often changes a share by 10 to 60% of itself, and typically moves a centre by 0.1 eV, or by 0.3 for an early metal's d and 0.7 for a metal's p."}, "notes": ["Our DFT code projects the states on free atoms' orbitals, made orthogonal by Löwdin's method, and our own script averages over energy, so counts and shares are approximate.", "A shell's centre is the mean energy of the middle 80% of its filled states, over all its element's atoms, and its marks are the means around their 10% and 90% points. Its count includes its share of the bonds, so a formally empty shell has one too.", "Energies are from the valence-band top, and states are counted down to −12 eV, or −17 for I 5p. A shell may have gaps between its marks, so its centre is a mean and needn't be a level. Weight in a distant band can pull a mark far out, and the centre too.", "The shares of the highest filled and the lowest empty state are means over any states that are degenerate with them. Those within 0.3 eV can differ, since a flatter band nearby can outweigh that state.", "These states are calculated without spin–orbit coupling, which would split I 5p.", "The remaining notes are on the crystal's structure and ground state.", "r²SCAN+rVV10 puts Cu's and Ag's filled d levels too high, so such a compound's gap is typically 1 to 2 eV too narrow, and can close.", "With spin–orbit coupling a gap in r²SCAN+rVV10 is usually too narrow, so it needn't be nearer the real one than the gap without."], "caution": "Some of these results are doubtful; see the notes after them.", "structure": {"cell": {"a": 8.137, "b": 14.326, "c": 8.089, "beta": 108.9}, "sites": [["Na", "4a", 0, 0.0898, 0], ["Ag", "4a", 0.002, 0.254, 0.4937], ["Ag", "4a", 0.0053, 0.4199, 0.9949], ["I", "4a", 0.3688, 0.2359, 0.624], ["I", "4a", 0.3715, 0.4089, 0.1065], ["I", "4a", 0.3932, 0.0827, 0.1251]], "relaxed_in": "r²SCAN+rVV10", "starting_structure": "a calculated one from the Alexandria database"}, "values": {"filled_shells": {"Ag 4d": {"electrons_per_atom": 9.9, "centre_eV": -2.78, "lower_mark_eV": -3.7, "upper_mark_eV": -1.0}, "I 5p": {"electrons_per_atom": 5.5, "centre_eV": -2.12, "lower_mark_eV": -3.7, "upper_mark_eV": -0.5}}, "shares_within_0.3_eV_of_the_valence_band_top_percent": {"I 5p": 68, "Ag 4d": 30, "the rest": 2}, "shares_within_0.3_eV_of_the_conduction_band_bottom_percent": {"I 5p": 6, "the rest": 94}, "shares_of_the_highest_filled_state_percent": {"I 5p": 69, "Ag 4d": 30, "the rest": 1}, "shares_of_the_lowest_empty_state_percent": {"I 5p": 2, "the rest": 98}}, "ground_state": {"method": "r²SCAN+rVV10", "program": "our DFT code", "energy_above_hull_meV_per_atom": 63, "magnetic_order": "none"}, "notes_on_the_results": {"notes": ["The rest of the states lies in shells that aren't named, such as most elements' outer s, or in no orbital, as between the atoms. At the conduction-band bottom it is so large that the named shells are a poor description. Most metals' empty p shells aren't projected on, so their neighbours' counts and shares take in part of that weight.", "The remaining notes are on the crystal's structure and ground state.", "Learned potentials relaxed some other structures of this formula and put them higher, and DFT didn't calculate them, so one may still be lower."]}, "run_times": {"this_property": ["Our DFT code, r²SCAN+rVV10 single point with density of states (12 atoms, 4×4×4 k-mesh, 8×8×8 k-mesh for the density of states): 1.8 min on 16 vCPUs (Intel Xeon)."]}}